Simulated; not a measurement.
{"formula": "ScCoGe", "space_group": "P-62m", "property": "Bader charges", "method": {"name": "r²SCAN, with Bader's analysis of the density", "program": "our DFT code", "known_error": "In our tests on over 100 crystals, our DFT code's and VASP's mean charges of an element differed by 0.01 e in the median, and by about 0.3 e at most, in perchlorates, where our DFT code's match a calculation with all the electrons."}, "notes": ["Sites are numbered by element in the order of the structure's list, and are given only where an element's atoms differ by 0.05 e or more.", "A Bader charge is not an oxidation state: in a salt it's usually smaller, and in an alloy it also counts how the atoms share the space.", "Our own script averages the atoms' charges, and gives any maximum of the density on a bond between two like atoms of a non-metal or metalloid to those atoms.", "Electrons between the atoms, as in an electride, count as an atom's unless the density has a maximum there.", "The remaining notes are on the crystal's structure and ground state.", "r²SCAN puts the magnetic metals Cr, Fe and Co too low in energy beside many of their compounds, so one that has been made can seem unstable, most of all where that element is among its competing phases.", "r²SCAN can give a metal moments that are too large, or that the real one lacks, and can choose the wrong order."], "caution": "The crystal's structure or ground state is in some doubt; see the notes after the results.", "values": {"mean_charges_e": {"Sc": 1.55, "Co": -0.3, "Ge": -1.25}, "charges_of_unlike_sites_e": {"Ge1": -0.86, "Ge2": -1.44}, "mean_basin_volumes_Å3": {"Sc": 10.7, "Co": 15.2, "Ge": 20.9}}, "structure": {"cell": {"a": 6.617, "c": 3.705}, "sites": [["Sc", "3f", 0.4149, 0, 0], ["Co", "3g", 0.7573, 0, 0.5], ["Ge", "1a", 0, 0, 0], ["Ge", "2d", "1/3", "2/3", 0.5]], "relaxed_in": "r²SCAN", "starting_structure": "a calculated one from the Open Quantum Materials Database"}, "ground_state": {"method": "r²SCAN", "program": "our DFT code", "energy_above_hull_meV_per_atom": 21, "magnetic_order": "ferrimagnetic", "kind_of_order_is_decided_in_this_method": false}, "notes_on_the_results": {"notes": ["The remaining notes are on the crystal's structure and ground state.", "The crystal lies 21 meV per atom above another structure of this formula, one from the Materials Project in space group Pnma.", "The magnetic order is undecided, since the lowest states are too close to rank with confidence.", "A non-collinear magnetic order, of which none was calculated, is likely to be lower.", "In its magnetic order, a distortion shifts atoms by up to 0.01 Å, which is averaged out in the structure that is given."]}, "run_times": {"this_property": ["Our DFT code, r²SCAN single point with Bader charges (9 atoms, 704 k-points, spin-polarised): 64 s on 16 vCPUs (AMD EPYC)."]}}